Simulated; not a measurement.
{"title": "Infrared bands before and after a step. Co-reactant's ligand exchange, on α-cristobalite SiO₂(101) with 4.9 single silanols per nm²: first HfCl₄ binds at O–H and loses Cl as HCl; and in this step MeOH replaces the grafted group's Cl with OMe, releasing HCl", "sort": "co-reactant's ligand exchange", "process": "Steps of this sort occur in a co-reactant's half-cycle of atomic layer deposition. These molecules and this surface are one of many combinations that were calculated for comparison, and need not be a working process.", "equation": "O–HfCl₃* + MeOH → O–HfCl₂(OMe)* + HCl", "notation": "A star marks what is bound to the surface. The atoms before a grafted atom count the surface's hydrogens that its ligands have taken, and it may be bonded to more.", "surface": "α-cristobalite SiO₂(101) with 4.9 single silanols per nm², carrying the product of O–H* + HfCl₄ → O–HfCl₃* + HCl. Its Hf atom is bonded to one O and one OH of the face's own", "molecules": ["HfCl₄, hafnium tetrachloride", "MeOH, methanol", "HCl, hydrogen chloride"], "series": [{"series": "on α-cristobalite SiO₂(101) with 4.9 single silanols per nm²: first MCl₄ binds at O–H and loses Cl as HCl; and in this step MeOH replaces the grafted group's Cl with OMe, releasing HCl", "what_changes": "the central atom M", "here": "Hf"}, {"series": "on α-cristobalite SiO₂(101) with 4.9 single silanols per nm²: first HfL₄ binds at O–H and loses L as HL; and in this step MeOH replaces the grafted group's L with OMe, releasing HL", "what_changes": "the ligand L", "here": "Cl"}, {"series": "on α-cristobalite SiO₂(101) with 4.9 single silanols per nm²: first HfCl₄ binds at O–H and loses Cl as HCl; and in this step HY replaces the grafted group's Cl with Y, releasing HCl", "what_changes": "the molecule HY", "here": "MeOH"}], "method": {"structures": "The slab was cut from the bulk crystal, with two sheets of tetrahedra. Its lowest layers are held at the bulk's places, and their cut bonds are capped with H. Its top was annealed with the learned potential PET-MAD-S 1.6, and r²SCAN+rVV10 then chose among several forms. The cell has r²SCAN+rVV10's own lattice constants. A learned potential (or in a few steps a rule) proposed the step's product, and r²SCAN+rVV10 in our DFT code relaxed it and the surface before the step. Lower forms may exist. The periodic cell is 12.86 by 12.86 Å at 99°, with about 10 Å of vacuum along z. For this record each method relaxed all but the 40 held atoms again, in that same cell, by our quasi-Newton optimiser on VASP's forces, to 0.015 eV/Å unless a doubt says otherwise.", "dft": "Plane-wave PAW DFT in VASP 6.6.1, with a cutoff of 520 eV, the Γ point alone, Gaussian smearing of 0.01 eV, a dipole correction, and no spin unless a note says so. A value is r²SCAN+rVV10's unless it names another method.", "vibrations": "Each method's force constants are from central differences of its forces, at ±0.03 Å, or ±0.015 Å for an H on C, N, O, F or another H. Only the atoms whose positions are listed move: the added and the reacting groups, some other groups whose bond to H the step stretches, shortens or turns, and some of the atoms that hold them. The others are held in place, and atoms that a translation of the slab relates share their constants.", "bands": "A band gathers nearby modes with one assignment, and gives their summed intensity and their mean wavenumber, weighted by the intensities of r²SCAN+rVV10's modes. Another method's modes, and those with every moving H replaced by D, are matched by overlap, and left out where that is poor. Modes under 300 cm⁻¹ aren't given, nor the slab's own, nor most that are dark because like groups move out of phase. A band's coupling is the kinetic energy that the held neighbours would have as free masses, as a share of its own. It's stated from 4%, where the band is less sure, and the band is left out from 8%, or from 30% for a ligand's own motion. Some that are given still lie among the slab's own phonons, and would mix with them.", "assignments": "Our code makes the assignments, by each bond's share of the potential energy and the bends' kinetic energies. Shares are rough for bends, and for bonds in a ring or a bridge, so a name with a share under half is unsure too. “On” lists a group's bonded neighbours, and a dash says nothing of a bond's order. Symmetric and antisymmetric compare a bridge's bonds to like atoms, and otherwise the like bonds of the atom that is named first. A skeletal bend changes the directions of the named atom's bonds to heavy atoms. Its share is scaled down above 1100 cm⁻¹, where such motion is mostly recoil. A group is called hydrogen-bonded if its H points towards a C, N, O or F within 2.2 Å, and weakly so within 2.6 Å. Those limits are 2.3 and 2.9 Å for a heavier chalcogen or halogen, and 1.8 and 2.05 Å for a hydride. A force constant is the Cartesian one between the bond's two atoms, along the bond, and not a valence one.", "intensities": "An intensity is the usual double-harmonic one, per mole of cells, for only the named directions of the field. The normal one is from the slope of the whole cell's dipole, so it includes the slab's screening, and is that for a field in the vacuum. That slope is found from the forces in fields of ±0.1 V/Å in PBEsol, and otherwise from the displacements. The in-plane one sums both directions, from PBEsol's Born charges by perturbation theory, with no dipole correction. These are rough on so few k-points, and what their sum misses zero by is taken off the slab's own heavy atoms. ", "anharmonicity": "“With anharmonicity” is an estimate for stretches of H, which takes each bond as a Morse oscillator whose exponent is from DFT's forces at ±0.06 Å, with one exponent for all of a carbon's H. It's rough for hydrogen-bonded groups."}, "known_errors": ["Against 27 measured bands of groups on oxides and nitrides, mostly as powders or films, r²SCAN+rVV10's wavenumbers (with anharmonicity for stretches of H, and otherwise harmonic) are a median 1.5% off, or 27 cm⁻¹, with 11 too high. 25 are within 6%, and the worst is 9% off. Of 24 differences of 20 cm⁻¹ or more between like bands, 19 have the right sign, and their median error is 60%. 2 more measured bands couldn't be matched with a calculated one. 1 hadn't finished, and couldn't turn the verdict. That missed our marks, which were a median of 2.5%, nine in ten within 6%, four signs in five, and differences to 50%.", "Intensities weren't checked on surfaces. In 21 measured bands of 8 small gases, r²SCAN+rVV10's are a median 18% off, and lie between 0.7 and 1.6 times the measured ones, which are themselves unsure by 10 to 20%.", "The former's intensities of over 10 km/mol changed by a median of under 1% (at most 87%).", "The former's intensities of over 10 km/mol changed by a median 3% (at most 25%).", "Wavenumbers are unscaled, and are for this one structure at rest, with its periodic images moving in phase. Overtones, Fermi resonances, line widths, temperature, other conformers and sites, and coupling to groups that are held are all left out."], "before_the_step": {"moving_atoms": "HfSi₃H₂O₃Cl₃", "modes_given": "9 of 36", "bands": [{"assignment": "O–H stretch of hydrogen-bonded OH on Si", "at": "O105", "modes": 1, "harmonic_per_cm": {"r²SCAN+rVV10": 3634, "rev-vdW-DF2": 3487, "PBEsol": 3441}, "with_anharmonicity_per_cm": 3417, "harmonic_with_D_per_cm": 2647, "bond_Å": {"r²SCAN+rVV10": 0.969, "rev-vdW-DF2": 0.981, "PBEsol": 0.985}, "force_constant_eV_per_Å2": 45.3, "hydrogen_bond": "2.26 Å from H to Cl"}, {"assignment": "O–H stretch of hydrogen-bonded OH on Hf and Si", "at": "O104", "modes": 1, "harmonic_per_cm": {"r²SCAN+rVV10": 3537, "rev-vdW-DF2": 3392, "PBEsol": 3267}, "with_anharmonicity_per_cm": 3326, "harmonic_with_D_per_cm": 2576, "normal_intensity_km_per_mol": {"r²SCAN+rVV10": 0.5, "rev-vdW-DF2": 1.0, "PBEsol": 4.1}, "bond_Å": {"r²SCAN+rVV10": 0.978, "rev-vdW-DF2": 0.99, "PBEsol": 0.998}, "force_constant_eV_per_Å2": 42.9, "hydrogen_bond": "2.15 Å from H to O"}, {"assignment": "bend of OH on Hf and Si", "at": "O104", "modes": 1, "harmonic_per_cm": {"r²SCAN+rVV10": 1131, "rev-vdW-DF2": 1118, "PBEsol": 1142}, "harmonic_with_D_per_cm": 869, "normal_intensity_km_per_mol": {"r²SCAN+rVV10": 110, "rev-vdW-DF2": 83, "PBEsol": 78}, "in_plane_intensity_km_per_mol": {"PBEsol": 96}}, {"assignment": "Si–O stretch of O on Hf and Si", "at": "O98", "share_percent": 54, "mixed_with": "Hf–O stretch of O on Hf and Si (27%)", "modes": 1, "harmonic_per_cm": {"r²SCAN+rVV10": 1029, "rev-vdW-DF2": 997, "PBEsol": 1008}, "harmonic_with_D_per_cm": 1031, "normal_intensity_km_per_mol": {"r²SCAN+rVV10": 340, "rev-vdW-DF2": 330, "PBEsol": 330}, "bond_Å": {"r²SCAN+rVV10": 1.62, "rev-vdW-DF2": 1.631, "PBEsol": 1.629}, "force_constant_eV_per_Å2": 23.5}, {"assignment": "Si–O stretch of OH on Si", "at": "O105", "share_percent": 64, "mixed_with": "motion of the slab's own bonds (21%)", "modes": 1, "harmonic_per_cm": {"r²SCAN+rVV10": 967, "rev-vdW-DF2": 946, "PBEsol": 953}, "harmonic_with_D_per_cm": 944, "bond_Å": {"r²SCAN+rVV10": 1.619, "rev-vdW-DF2": 1.633, "PBEsol": 1.628}, "force_constant_eV_per_Å2": 27.7}, {"assignment": "bend of OH on Si", "at": "O105", "share_percent": 57, "mixed_with": "Si–O stretch of OH on Si (27%)", "modes": 1, "harmonic_per_cm": {"r²SCAN+rVV10": 911, "rev-vdW-DF2": 895, "PBEsol": 908}, "in_plane_intensity_km_per_mol": {"PBEsol": 210}}, {"assignment": "Si–O stretch of OH on Hf and Si", "at": "O104", "coupling_percent": 4, "modes": 1, "harmonic_per_cm": {"r²SCAN+rVV10": 830, "rev-vdW-DF2": 800, "PBEsol": 809}, "harmonic_with_D_per_cm": 808, "normal_intensity_km_per_mol": {"r²SCAN+rVV10": 49, "rev-vdW-DF2": 47, "PBEsol": 47}, "in_plane_intensity_km_per_mol": {"PBEsol": 280}, "bond_Å": {"r²SCAN+rVV10": 1.675, "rev-vdW-DF2": 1.688, "PBEsol": 1.685}, "force_constant_eV_per_Å2": 18.7}, {"assignment": "torsion of OH on Si", "at": "O105", "modes": 1, "harmonic_per_cm": {"r²SCAN+rVV10": 509, "rev-vdW-DF2": 501, "PBEsol": 529}, "harmonic_with_D_per_cm": 369}, {"assignment": "antisymmetric Hf–Cl stretch of Cl on Hf", "at": "Cl114 Cl115", "coupling_percent": 12, "modes": 1, "harmonic_per_cm": {"r²SCAN+rVV10": 355, "rev-vdW-DF2": 347, "PBEsol": 348}, "harmonic_with_D_per_cm": 353, "bond_Å": {"r²SCAN+rVV10": 2.367, "rev-vdW-DF2": 2.373, "PBEsol": 2.369}, "force_constant_eV_per_Å2": 12.0}], "strongest_left_out_for_their_coupling": ["Hf–Cl stretch of Cl on Hf", "bend of OH on Hf and Si", "skeletal bend at Hf on three Cl and two O"], "positions_Å": "Si74 1.25 10.60 11.13; Si81 5.03 12.22 11.45; Si82 1.28 15.47 11.54; O98 1.65 11.21 12.57; O104 4.67 11.39 12.85; O105 0.93 14.85 12.99; H108 4.99 10.46 12.86; H109 1.65 14.61 13.59; Hf112 2.72 11.57 14.13; Cl113 0.98 11.88 15.65; Cl114 3.62 9.61 15.09; Cl115 3.59 13.77 14.37"}, "after_the_step": {"moving_atoms": "HfSi₃CH₅O₄Cl₂", "modes_given": "19 of 48", "bands": [{"assignment": "O–H stretch of weakly hydrogen-bonded OH on Hf and Si", "at": "O104", "modes": 1, "harmonic_per_cm": {"r²SCAN+rVV10": 3638, "rev-vdW-DF2": 3507, "PBEsol": 3468}, "with_anharmonicity_per_cm": 3442, "harmonic_with_D_per_cm": 2649, "bond_Å": {"r²SCAN+rVV10": 0.972, "rev-vdW-DF2": 0.984, "PBEsol": 0.987}, "force_constant_eV_per_Å2": 45.1, "hydrogen_bond": "2.44 Å from H to O"}, {"assignment": "O–H stretch of hydrogen-bonded OH on Si", "at": "O105", "modes": 1, "harmonic_per_cm": {"r²SCAN+rVV10": 3420, "rev-vdW-DF2": 3277, "PBEsol": 3159}, "with_anharmonicity_per_cm": 3165, "harmonic_with_D_per_cm": 2494, "bond_Å": {"r²SCAN+rVV10": 0.98, "rev-vdW-DF2": 0.992, "PBEsol": 1.0}, "force_constant_eV_per_Å2": 40.7, "hydrogen_bond": "1.80 Å from H to O"}, {"assignment": "antisymmetric C–H stretch of CH₃ on O", "at": "C116", "modes": 2, "harmonic_per_cm": {"r²SCAN+rVV10": 3086, "rev-vdW-DF2": 2999, "PBEsol": 3008}, "range_per_cm": [3084, 3088], "with_anharmonicity_per_cm": 2958, "harmonic_with_D_per_cm": 2290, "normal_intensity_km_per_mol": {"r²SCAN+rVV10": 9.2, "rev-vdW-DF2": 8.0, "PBEsol": 5.3}, "in_plane_intensity_km_per_mol": {"PBEsol": 16}, "bond_Å": {"r²SCAN+rVV10": 1.094, "rev-vdW-DF2": 1.103, "PBEsol": 1.105}, "force_constant_eV_per_Å2": 29.7}, {"assignment": "symmetric C–H stretch of CH₃ on O", "at": "C116", "modes": 1, "harmonic_per_cm": {"r²SCAN+rVV10": 3003, "rev-vdW-DF2": 2923, "PBEsol": 2926}, "with_anharmonicity_per_cm": 2875, "harmonic_with_D_per_cm": 2149, "normal_intensity_km_per_mol": {"r²SCAN+rVV10": 0.6, "rev-vdW-DF2": 1.5, "PBEsol": 3.4}, "in_plane_intensity_km_per_mol": {"PBEsol": 52}, "bond_Å": {"r²SCAN+rVV10": 1.094, "rev-vdW-DF2": 1.103, "PBEsol": 1.105}, "force_constant_eV_per_Å2": 29.7}, {"assignment": "antisymmetric deformation of CH₃ on O", "at": "C116", "modes": 2, "harmonic_per_cm": {"r²SCAN+rVV10": 1485, "rev-vdW-DF2": 1441, "PBEsol": 1423}, "harmonic_with_D_per_cm": 1070, "normal_intensity_km_per_mol": {"r²SCAN+rVV10": 5.5, "rev-vdW-DF2": 4.7, "PBEsol": 4.0}, "in_plane_intensity_km_per_mol": {"PBEsol": 11}}, {"assignment": "umbrella of CH₃ on O", "at": "C116", "modes": 1, "harmonic_per_cm": {"r²SCAN+rVV10": 1468, "rev-vdW-DF2": 1426, "PBEsol": 1407}, "harmonic_with_D_per_cm": 1093, "normal_intensity_km_per_mol": {"r²SCAN+rVV10": 0.1, "rev-vdW-DF2": 0.3, "PBEsol": 0.9}, "in_plane_intensity_km_per_mol": {"PBEsol": 0.9}}, {"assignment": "rock of CH₃ on O", "at": "C116", "modes": 2, "harmonic_per_cm": {"r²SCAN+rVV10": 1180, "rev-vdW-DF2": 1144, "PBEsol": 1139}, "range_per_cm": [1172, 1182], "harmonic_with_D_per_cm": 911, "normal_intensity_km_per_mol": {"r²SCAN+rVV10": 1.8, "rev-vdW-DF2": 1.8, "PBEsol": 3.5}}, {"assignment": "O–C stretch of CH₃ on O", "at": "C116", "share_percent": 71, "modes": 1, "harmonic_per_cm": {"r²SCAN+rVV10": 1119, "rev-vdW-DF2": 1085, "PBEsol": 1109}, "harmonic_with_D_per_cm": 1122, "bond_Å": {"r²SCAN+rVV10": 1.418, "rev-vdW-DF2": 1.426, "PBEsol": 1.417}, "force_constant_eV_per_Å2": 20.4}, {"assignment": "bend of OH on Hf and Si", "at": "O104", "share_percent": 69, "modes": 1, "harmonic_per_cm": {"r²SCAN+rVV10": 1058, "rev-vdW-DF2": 1037, "PBEsol": 1030}}, {"assignment": "bend of OH on Si", "at": "O105", "share_percent": 67, "modes": 1, "harmonic_per_cm": {"r²SCAN+rVV10": 1042, "rev-vdW-DF2": 1032, "PBEsol": 1053}, "harmonic_with_D_per_cm": 782, "normal_intensity_km_per_mol": {"r²SCAN+rVV10": 0.7, "rev-vdW-DF2": 18, "PBEsol": 0.9}}, {"assignment": "Si–O stretch of O on Hf and Si", "at": "O98", "share_percent": 41, "mixed_with": "Hf–O stretch of O on Hf and Si (18%)", "modes": 1, "harmonic_per_cm": {"r²SCAN+rVV10": 1033, "rev-vdW-DF2": 1004, "PBEsol": 1008}, "harmonic_with_D_per_cm": 1039, "bond_Å": {"r²SCAN+rVV10": 1.611, "rev-vdW-DF2": 1.623, "PBEsol": 1.621}, "force_constant_eV_per_Å2": 25.1}, {"assignment": "Si–O stretch of OH on Si", "at": "O105", "modes": 1, "harmonic_per_cm": {"r²SCAN+rVV10": 956, "rev-vdW-DF2": 924, "PBEsol": 942}, "harmonic_with_D_per_cm": 959, "bond_Å": {"r²SCAN+rVV10": 1.614, "rev-vdW-DF2": 1.628, "PBEsol": 1.623}, "force_constant_eV_per_Å2": 28.4}, {"assignment": "Si–O stretch of OH on Hf and Si", "at": "O104", "modes": 1, "harmonic_per_cm": {"r²SCAN+rVV10": 839, "rev-vdW-DF2": 810, "PBEsol": 816}, "harmonic_with_D_per_cm": 851, "bond_Å": {"r²SCAN+rVV10": 1.67, "rev-vdW-DF2": 1.682, "PBEsol": 1.68}, "force_constant_eV_per_Å2": 19.5}, {"assignment": "Hf–O stretch of O on C and Hf", "at": "O117", "share_percent": 60, "mixed_with": "bend of OH on Hf and Si (17%)", "coupling_percent": 5, "modes": 1, "harmonic_per_cm": {"r²SCAN+rVV10": 501, "rev-vdW-DF2": 485, "PBEsol": 491}, "harmonic_with_D_per_cm": 474, "bond_Å": {"r²SCAN+rVV10": 1.933, "rev-vdW-DF2": 1.944, "PBEsol": 1.94}, "force_constant_eV_per_Å2": 21.1}, {"assignment": "Hf–Cl stretch of Cl on Hf", "at": "Cl113", "coupling_percent": 9, "modes": 1, "harmonic_per_cm": {"r²SCAN+rVV10": 370, "rev-vdW-DF2": 360, "PBEsol": 368}, "harmonic_with_D_per_cm": 369, "bond_Å": {"r²SCAN+rVV10": 2.342, "rev-vdW-DF2": 2.348, "PBEsol": 2.334}, "force_constant_eV_per_Å2": 13.1}, {"assignment": "Hf–Cl stretch of Cl on Hf", "at": "Cl114", "share_percent": 59, "mixed_with": "Hf–O stretch of OH on Hf and Si (25%)", "coupling_percent": 27, "modes": 1, "harmonic_per_cm": {"r²SCAN+rVV10": 332, "rev-vdW-DF2": 318, "PBEsol": 319}, "harmonic_with_D_per_cm": 320, "bond_Å": {"r²SCAN+rVV10": 2.39, "rev-vdW-DF2": 2.393, "PBEsol": 2.391}, "force_constant_eV_per_Å2": 10.8}], "strongest_left_out_for_their_coupling": ["bend of OH on Hf and Si", "torsion of OH on Si", "antisymmetric Hf–Cl stretch of Cl on Hf"]}, "difference_spectrum": {"about": "r²SCAN+rVV10's harmonic spectrum of the moving groups alone, after the step less before, for a field along the normal, with Gaussian lines 20 cm⁻¹ wide at half height. These are its largest peaks above 1000 cm⁻¹ that come from the bands given, each as the km/mol of one line of the same height. A band that only shifts makes a loss beside a gain, though one of the two can be too low or too weak to be listed. Gases aren't included. Nor are any groups that were held, whose intensities can change by as much or more, as an adsorbate screens or turns them.", "peaks": [{"per_cm": 3634, "mostly": "O–H stretch of hydrogen-bonded OH on Si"}, {"per_cm": 3420, "mostly": "O–H stretch of hydrogen-bonded OH on Si"}, {"per_cm": 3088, "gain": 9.1, "mostly": "antisymmetric C–H stretch of CH₃ on O"}, {"per_cm": 1486, "mostly": "antisymmetric deformation of CH₃ on O"}, {"per_cm": 1181, "gain": 1.7, "mostly": "rock of CH₃ on O"}, {"per_cm": 1132, "loss": 89, "mostly": "bend of OH on Hf and Si"}, {"per_cm": 1113, "mostly": "O–C stretch of CH₃ on O"}, {"per_cm": 1058, "mostly": "bend of OH on Hf and Si"}, {"per_cm": 1027, "loss": 210, "mostly": "Si–O stretch of O on Hf and Si"}], "held_groups": "By PBEsol's forces in fields of ±0.1 V/Å, and with each bond as a local mode, the held bonds' stretches' summed normal intensity goes from 162 to 123 km/mol for 5 O–H."}, "run_times": ["r²SCAN+rVV10 relaxation in VASP, after a rough warm-up in PBEsol, 2 runs (115 to 119 atoms): 1,047 to 1,189 s each on 32 vCPUs (AMD EPYC).", "r²SCAN+rVV10 force constants and dipole derivatives by finite differences in VASP, after a rough warm-up in PBEsol, 11 runs (115 to 119 atoms): 1,103 to 10,712 s each on 32 vCPUs (AMD EPYC, Intel Xeon).", "rev-vdW-DF2 relaxation in VASP, after a rough warm-up in PBEsol, 2 runs (115 to 119 atoms): 1,721 to 2,046 s each on 16 vCPUs (Intel Xeon).", "rev-vdW-DF2 force constants and dipole derivatives by finite differences in VASP, after a rough warm-up in PBEsol, 9 runs (115 to 119 atoms): 1,532 to 7,640 s each on 16 vCPUs (AMD EPYC).", "PBEsol relaxation in VASP, after a rough warm-up in PBEsol, 2 runs (115 to 119 atoms): 916 to 1,551 s each on 16 vCPUs (AMD EPYC).", "PBEsol force constants and dipole derivatives by finite differences in VASP, after a rough warm-up in PBEsol, 9 runs (115 to 119 atoms): 564 to 5,096 s each on 16 vCPUs (AMD EPYC, Intel Xeon).", "PBEsol Born charges by perturbation theory in VASP, after a rough warm-up in PBEsol, 2 runs (115 to 119 atoms): 3,557 to 13,859 s each on 16 vCPUs (AMD EPYC).", "PBEsol forces in two fields along the normal in VASP, after a rough warm-up in PBEsol, 2 runs (115 to 119 atoms): 295 to 370 s each on 16 vCPUs (AMD EPYC)."]}